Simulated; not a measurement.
{"series": "On InF₃(01-12), one In atom takes 1 of an anionic ligand in exchange for the surface's halide", "what_changes": "the ligand", "about": "These values are gathered from the members' own records, and the series may have further members that aren't given here. A pair of members is compared in the methods that have both. The methods disagree on it if two put it in opposite orders, each by more than any stated margin, and it's otherwise too close to tell if one is within that margin. Signs are counted likewise. A percentage is null where the mean size is within the margin. Agreement between methods doesn't show that they're right.", "quantities": [{"quantity": "the energy to take up the last ligand from its acid, in eV", "methods_and_checks": ["A model of a step in thermal atomic layer etching. Materials and reagents are varied systematically, so this pair needn't be a known or workable etch. Each value is the energy of its equation's right side less the left, so a large positive one is a very unfavourable step. What isn't in square brackets is a gas. Each gas is the one written molecule, though some would condense or form dimers, as those of Al and Ga do strongly. Plane-wave PAW DFT, with no zero-point terms. Learned potentials proposed the structures, r²SCAN+rVV10 converged them, and any other method is a single point on those. RPBE has no dispersion term, so can put a state that dispersion binds, as it does a large adsorbed molecule, far too high. This sort missed our check against the temperatures at which chlorosilanes and TiCl₄ begin to etch fluoride powders, which tests only an order. Over 17 cases, the energy of an atom's whole removal from one flat face in r²SCAN+rVV10 put 28 of 38 like pairs (74%) in the measured order, where the mark was 75% and chance gives 50%. Those cases rest on seven slabs, and no other ligand or sort of surface was tested. With two or more ligands on the atom, one search alone can miss a far lower form. "], "members": [{"member": "Br", "note": "[surface] + HBr → [In with 1 Br] + HF.", "r²SCAN+rVV10": -0.5, "HSE06-D3(BJ)": -0.66, "rev-vdW-DF2": -0.54, "RPBE": -0.37, "ωB97M-V": -0.51}, {"member": "CF₃COO", "note": "[surface] + CF₃COOH → [In with 1 CF₃COO] + HF.", "r²SCAN+rVV10": -0.68, "HSE06-D3(BJ)": -0.72, "rev-vdW-DF2": -0.61, "RPBE": -0.28, "ωB97M-V": -0.69}, {"member": "CH₃", "note": "[surface] + CH₄ → [In with 1 CH₃] + HF.", "r²SCAN+rVV10": 1.69, "HSE06-D3(BJ)": 1.46, "rev-vdW-DF2": 1.35, "RPBE": 1.42, "ωB97M-V": 1.61}, {"member": "Cl", "note": "[surface] + HCl → [In with 1 Cl] + HF.", "r²SCAN+rVV10": -0.31, "HSE06-D3(BJ)": -0.44, "rev-vdW-DF2": -0.35, "RPBE": -0.21, "ωB97M-V": -0.33}, {"member": "C₂H₅", "note": "[surface] + C₂H₆ → [In with 1 C₂H₅] + HF. By a learned potential, the surface with 1 C₂H₅ on its In atom and 1 F fewer is metastable by about 0.2 eV.", "r²SCAN+rVV10": 1.53, "HSE06-D3(BJ)": 1.38, "rev-vdW-DF2": 1.28, "ωB97M-V": 1.49}, {"member": "H", "note": "[surface] + H₂ → [In with 1 H] + HF. With 1 H, 1 H lies under the surface, and no way there was calculated. So that state's energy isn't that of binding on top. By a learned potential, the surface with 1 H on its In atom and 1 F fewer is metastable by about 1.4 eV.", "r²SCAN+rVV10": 1.26, "HSE06-D3(BJ)": 0.94, "rev-vdW-DF2": 1.0, "RPBE": 0.74, "ωB97M-V": 1.16}, {"member": "HCOO", "note": "[surface] + HCOOH → [In with 1 HCOO] + HF.", "r²SCAN+rVV10": -0.64, "HSE06-D3(BJ)": -0.67, "rev-vdW-DF2": -0.59, "RPBE": -0.3, "ωB97M-V": -0.65}, {"member": "I", "note": "[surface] + HI → [In with 1 I] + HF.", "r²SCAN+rVV10": -0.6, "HSE06-D3(BJ)": -0.82, "rev-vdW-DF2": -0.65, "RPBE": -0.44, "ωB97M-V": -0.6}, {"member": "Me₂amd", "note": "[surface] + H(Me₂amd) → [In with 1 Me₂amd] + HF. Me₂amd is N,N'-dimethylacetamidinate.", "r²SCAN+rVV10": -0.74, "HSE06-D3(BJ)": -0.79, "rev-vdW-DF2": -0.74, "RPBE": 0.12, "ωB97M-V": -0.77}, {"member": "NMe₂", "note": "[surface] + HNMe₂ → [In with 1 NMe₂] + HF. NMe₂ is dimethylamide.", "r²SCAN+rVV10": 0.28, "HSE06-D3(BJ)": 0.21, "rev-vdW-DF2": 0.18, "RPBE": 0.81, "ωB97M-V": 0.26}, {"member": "OCH₃", "note": "[surface] + CH₃OH → [In with 1 OCH₃] + HF.", "r²SCAN+rVV10": 0.14, "HSE06-D3(BJ)": 0.09, "rev-vdW-DF2": 0.07, "RPBE": 0.34, "ωB97M-V": 0.11}, {"member": "OH", "note": "[surface] + H₂O → [In with 1 OH] + HF. With 1 OH, 1 OH lies under the surface, and no way there was calculated. So that state's energy isn't that of binding on top.", "r²SCAN+rVV10": 0.1, "HSE06-D3(BJ)": 0.06, "rev-vdW-DF2": 0.06, "RPBE": 0.3, "ωB97M-V": 0.06}, {"member": "OiPr", "note": "[surface] + iPrOH → [In with 1 OiPr] + HF. OiPr is isopropoxide.", "r²SCAN+rVV10": -0.08, "HSE06-D3(BJ)": -0.13, "rev-vdW-DF2": -0.11, "RPBE": 0.38, "ωB97M-V": -0.12}, {"member": "SCH₃", "note": "[surface] + CH₃SH → [In with 1 SCH₃] + HF.", "r²SCAN+rVV10": -0.31, "HSE06-D3(BJ)": -0.49, "rev-vdW-DF2": -0.42, "RPBE": -0.06, "ωB97M-V": -0.28}, {"member": "acac", "note": "[surface] + Hacac → [In with 1 acac] + HF. acac is acetylacetonate.", "r²SCAN+rVV10": -0.41, "HSE06-D3(BJ)": -0.41, "rev-vdW-DF2": -0.32, "RPBE": 0.37, "ωB97M-V": -0.48}, {"member": "acnac", "note": "[surface] + Hacnac → [In with 1 acnac] + HF. acnac is 4-iminopent-2-en-2-olate.", "r²SCAN+rVV10": -0.46, "HSE06-D3(BJ)": -0.48, "rev-vdW-DF2": -0.41, "RPBE": 0.3, "ωB97M-V": -0.52}, {"member": "dmae", "note": "[surface] + Hdmae → [In with 1 dmae] + HF. With 1 dmae, 1 of the surface's own F has gone to a new site, and that state's energy includes this, on which the methods can differ much. dmae is 2-dimethylaminoethoxide.", "r²SCAN+rVV10": -0.78, "HSE06-D3(BJ)": -0.8, "rev-vdW-DF2": -0.79, "RPBE": 0.18, "ωB97M-V": -0.81}, {"member": "hfac", "note": "[surface] + Hhfac → [In with 1 hfac] + HF. hfac is hexafluoroacetylacetonate.", "r²SCAN+rVV10": -0.4, "HSE06-D3(BJ)": -0.34, "rev-vdW-DF2": -0.19, "RPBE": 0.58, "ωB97M-V": -0.43}, {"member": "tfac", "note": "[surface] + Htfac → [In with 1 tfac] + HF. tfac is trifluoroacetylacetonate.", "r²SCAN+rVV10": -0.4, "HSE06-D3(BJ)": -0.41, "rev-vdW-DF2": -0.28, "RPBE": 0.39, "ωB97M-V": -0.47}]}, {"quantity": "the energy for the atom to leave with its ligands, in eV", "methods_and_checks": ["A model of a step in thermal atomic layer etching. Materials and reagents are varied systematically, so this pair needn't be a known or workable etch. Each value is the energy of its equation's right side less the left, so a large positive one is a very unfavourable step. What isn't in square brackets is a gas. Each gas is the one written molecule, though some would condense or form dimers, as those of Al and Ga do strongly. Plane-wave PAW DFT, with no zero-point terms. Learned potentials proposed the structures, r²SCAN+rVV10 converged them, and any other method is a single point on those. RPBE has no dispersion term, so can put a state that dispersion binds, as it does a large adsorbed molecule, far too high. This sort missed our check against the temperatures at which chlorosilanes and TiCl₄ begin to etch fluoride powders, which tests only an order. Over 17 cases, the energy of an atom's whole removal from one flat face in r²SCAN+rVV10 put 28 of 38 like pairs (74%) in the measured order, where the mark was 75% and chance gives 50%. Those cases rest on seven slabs, and no other ligand or sort of surface was tested. With two or more ligands on the atom, one search alone can miss a far lower form. "], "members": [{"member": "Br", "note": "[In with 1 Br] → [vacancy] + InF₂Br.", "r²SCAN+rVV10": 4.47, "HSE06-D3(BJ)": 4.1, "rev-vdW-DF2": 3.53, "RPBE": 2.03, "ωB97M-V": 4.28}, {"member": "CF₃COO", "note": "[In with 1 CF₃COO] → [vacancy] + InF₂(CF₃COO).", "r²SCAN+rVV10": 4.98, "HSE06-D3(BJ)": 4.61, "rev-vdW-DF2": 3.99, "RPBE": 2.42, "ωB97M-V": 4.85}, {"member": "CH₃", "note": "[In with 1 CH₃] → [vacancy] + InF₂(CH₃).", "r²SCAN+rVV10": 3.59, "HSE06-D3(BJ)": 3.23, "rev-vdW-DF2": 2.82, "RPBE": 1.47, "ωB97M-V": 3.41}, {"member": "Cl", "note": "[In with 1 Cl] → [vacancy] + InF₂Cl.", "r²SCAN+rVV10": 4.52, "HSE06-D3(BJ)": 4.13, "rev-vdW-DF2": 3.57, "RPBE": 2.11, "ωB97M-V": 4.34}, {"member": "C₂H₅", "note": "[In with 1 C₂H₅] → [vacancy] + InF₂(C₂H₅). By a learned potential, the surface with 1 C₂H₅ on its In atom and 1 F fewer is metastable by about 0.2 eV.", "r²SCAN+rVV10": 3.78, "HSE06-D3(BJ)": 3.36, "rev-vdW-DF2": 2.91, "RPBE": 1.29, "ωB97M-V": 3.58}, {"member": "H", "note": "[In with 1 H] → [vacancy] + InHF₂. With 1 H, 1 H lies under the surface, and no way there was calculated. So that state's energy isn't that of binding on top. By a learned potential, the surface with 1 H on its In atom and 1 F fewer is metastable by about 1.4 eV.", "r²SCAN+rVV10": 3.68, "HSE06-D3(BJ)": 3.38, "rev-vdW-DF2": 2.89, "RPBE": 1.79, "ωB97M-V": 3.48}, {"member": "HCOO", "note": "[In with 1 HCOO] → [vacancy] + InF₂(HCOO).", "r²SCAN+rVV10": 4.86, "HSE06-D3(BJ)": 4.48, "rev-vdW-DF2": 3.88, "RPBE": 2.36, "ωB97M-V": 4.71}, {"member": "I", "note": "[In with 1 I] → [vacancy] + InF₂I.", "r²SCAN+rVV10": 4.4, "HSE06-D3(BJ)": 4.07, "rev-vdW-DF2": 3.48, "RPBE": 1.94, "ωB97M-V": 4.21}, {"member": "Me₂amd", "note": "[In with 1 Me₂amd] → [vacancy] + InF₂(Me₂amd).", "r²SCAN+rVV10": 4.83, "HSE06-D3(BJ)": 4.39, "rev-vdW-DF2": 3.88, "RPBE": 1.86, "ωB97M-V": 4.68}, {"member": "NMe₂", "note": "[In with 1 NMe₂] → [vacancy] + InF₂(NMe₂).", "r²SCAN+rVV10": 4.95, "HSE06-D3(BJ)": 4.51, "rev-vdW-DF2": 3.96, "RPBE": 2.12, "ωB97M-V": 4.79}, {"member": "OCH₃", "note": "[In with 1 OCH₃] → [vacancy] + InF₂(OCH₃).", "r²SCAN+rVV10": 5.01, "HSE06-D3(BJ)": 4.6, "rev-vdW-DF2": 4.01, "RPBE": 2.47, "ωB97M-V": 4.87}, {"member": "OH", "note": "[In with 1 OH] → [vacancy] + InF₂(OH). With 1 OH, 1 OH lies under the surface, and no way there was calculated. So that state's energy isn't that of binding on top.", "r²SCAN+rVV10": 5.0, "HSE06-D3(BJ)": 4.56, "rev-vdW-DF2": 3.98, "RPBE": 2.44, "ωB97M-V": 4.85}, {"member": "OiPr", "note": "[In with 1 OiPr] → [vacancy] + InF₂(OiPr).", "r²SCAN+rVV10": 5.08, "HSE06-D3(BJ)": 4.69, "rev-vdW-DF2": 4.07, "RPBE": 2.39, "ωB97M-V": 4.97}, {"member": "SCH₃", "note": "[In with 1 SCH₃] → [vacancy] + InF₂(SCH₃).", "r²SCAN+rVV10": 4.66, "HSE06-D3(BJ)": 4.3, "rev-vdW-DF2": 3.73, "RPBE": 2.1, "ωB97M-V": 4.46}, {"member": "acac", "note": "[In with 1 acac] → [vacancy] + InF₂(acac).", "r²SCAN+rVV10": 4.32, "HSE06-D3(BJ)": 3.87, "rev-vdW-DF2": 3.37, "RPBE": 1.5, "ωB97M-V": 4.16}, {"member": "acnac", "note": "[In with 1 acnac] → [vacancy] + InF₂(acnac).", "r²SCAN+rVV10": 4.36, "HSE06-D3(BJ)": 3.91, "rev-vdW-DF2": 3.44, "RPBE": 1.57, "ωB97M-V": 4.2}, {"member": "dmae", "note": "[In with 1 dmae] → [vacancy] + InF₂(dmae). With 1 dmae, 1 of the surface's own F has gone to a new site, and that state's energy includes this, on which the methods can differ much.", "r²SCAN+rVV10": 4.73, "HSE06-D3(BJ)": 4.35, "rev-vdW-DF2": 3.83, "RPBE": 1.82, "ωB97M-V": 4.6}, {"member": "hfac", "note": "[In with 1 hfac] → [vacancy] + InF₂(hfac).", "r²SCAN+rVV10": 4.45, "HSE06-D3(BJ)": 3.95, "rev-vdW-DF2": 3.38, "RPBE": 1.42, "ωB97M-V": 4.28}, {"member": "tfac", "note": "[In with 1 tfac] → [vacancy] + InF₂(tfac).", "r²SCAN+rVV10": 4.41, "HSE06-D3(BJ)": 3.98, "rev-vdW-DF2": 3.45, "RPBE": 1.59, "ωB97M-V": 4.26}], "agreement": {"margin": 0.03, "all methods but RPBE": {"on_each_member's_sign": {"agree": 19, "disagree": 0}, "on_each_pair's_order": {"agree": 152, "disagree": 4, "too_close_to_tell": 15}}, "all methods": {"on_each_member's_sign": {"agree": 19, "disagree": 0}, "on_each_pair's_order": {"agree": 129, "disagree": 23, "too_close_to_tell": 19}}, "HSE06-D3(BJ) against r²SCAN+rVV10": {"on_each_member's_sign": {"agree": 19, "disagree": 0}, "on_each_pair's_order": {"agree": 158, "disagree": 1, "too_close_to_tell": 12}, "mean_difference": -0.401, "mean_absolute_difference_as_percent_of_the_mean_size": 8.8, "mean_absolute_difference_in_changes_between_members_as_percent_of_their_mean_size": 11.0}, "rev-vdW-DF2 against r²SCAN+rVV10": {"on_each_member's_sign": {"agree": 19, "disagree": 0}, "on_each_pair's_order": {"agree": 157, "disagree": 3, "too_close_to_tell": 11}, "mean_difference": -0.943, "mean_absolute_difference_as_percent_of_the_mean_size": 20.8, "mean_absolute_difference_in_changes_between_members_as_percent_of_their_mean_size": 16.0}, "ωB97M-V against r²SCAN+rVV10": {"on_each_member's_sign": {"agree": 19, "disagree": 0}, "on_each_pair's_order": {"agree": 161, "disagree": 0, "too_close_to_tell": 10}, "mean_difference": -0.163, "mean_absolute_difference_as_percent_of_the_mean_size": 3.6, "mean_absolute_difference_in_changes_between_members_as_percent_of_their_mean_size": 6.0}, "RPBE against r²SCAN+rVV10": {"on_each_member's_sign": {"agree": 19, "disagree": 0}, "on_each_pair's_order": {"agree": 134, "disagree": 22, "too_close_to_tell": 15}, "mean_difference": -2.6, "mean_absolute_difference_as_percent_of_the_mean_size": 57.4, "mean_absolute_difference_in_changes_between_members_as_percent_of_their_mean_size": 62.7}}}, {"quantity": "the energy of the whole removal from this site, in eV", "methods_and_checks": ["A model of a step in thermal atomic layer etching. Materials and reagents are varied systematically, so this pair needn't be a known or workable etch. Each value is the energy of its equation's right side less the left, so a large positive one is a very unfavourable step. What isn't in square brackets is a gas. Each gas is the one written molecule, though some would condense or form dimers, as those of Al and Ga do strongly. Plane-wave PAW DFT, with no zero-point terms. Learned potentials proposed the structures, r²SCAN+rVV10 converged them, and any other method is a single point on those. RPBE has no dispersion term, so can put a state that dispersion binds, as it does a large adsorbed molecule, far too high. This sort missed our check against the temperatures at which chlorosilanes and TiCl₄ begin to etch fluoride powders, which tests only an order. Over 17 cases, the energy of an atom's whole removal from one flat face in r²SCAN+rVV10 put 28 of 38 like pairs (74%) in the measured order, where the mark was 75% and chance gives 50%. Those cases rest on seven slabs, and no other ligand or sort of surface was tested. With two or more ligands on the atom, one search alone can miss a far lower form. "], "members": [{"member": "Br", "note": "[surface] + HBr → [vacancy] + InF₂Br + HF.", "r²SCAN+rVV10": 3.97, "HSE06-D3(BJ)": 3.43, "rev-vdW-DF2": 2.99, "RPBE": 1.66, "ωB97M-V": 3.77}, {"member": "CF₃COO", "note": "[surface] + CF₃COOH → [vacancy] + InF₂(CF₃COO) + HF.", "r²SCAN+rVV10": 4.31, "HSE06-D3(BJ)": 3.89, "rev-vdW-DF2": 3.38, "RPBE": 2.15, "ωB97M-V": 4.16}, {"member": "CH₃", "note": "[surface] + CH₄ → [vacancy] + InF₂(CH₃) + HF.", "r²SCAN+rVV10": 5.28, "HSE06-D3(BJ)": 4.7, "rev-vdW-DF2": 4.18, "RPBE": 2.89, "ωB97M-V": 5.02}, {"member": "Cl", "note": "[surface] + HCl → [vacancy] + InF₂Cl + HF.", "r²SCAN+rVV10": 4.21, "HSE06-D3(BJ)": 3.68, "rev-vdW-DF2": 3.22, "RPBE": 1.9, "ωB97M-V": 4.0}, {"member": "C₂H₅", "note": "[surface] + C₂H₆ → [vacancy] + InF₂(C₂H₅) + HF.", "r²SCAN+rVV10": 5.31, "HSE06-D3(BJ)": 4.74, "rev-vdW-DF2": 4.19, "RPBE": 2.93, "ωB97M-V": 5.07}, {"member": "H", "note": "[surface] + H₂ → [vacancy] + InHF₂ + HF.", "r²SCAN+rVV10": 4.94, "HSE06-D3(BJ)": 4.32, "rev-vdW-DF2": 3.88, "RPBE": 2.53, "ωB97M-V": 4.64}, {"member": "HCOO", "note": "[surface] + HCOOH → [vacancy] + InF₂(HCOO) + HF.", "r²SCAN+rVV10": 4.21, "HSE06-D3(BJ)": 3.81, "rev-vdW-DF2": 3.29, "RPBE": 2.06, "ωB97M-V": 4.06}, {"member": "I", "note": "[surface] + HI → [vacancy] + InF₂I + HF.", "r²SCAN+rVV10": 3.8, "HSE06-D3(BJ)": 3.25, "rev-vdW-DF2": 2.83, "RPBE": 1.5, "ωB97M-V": 3.61}, {"member": "Me₂amd", "note": "[surface] + H(Me₂amd) → [vacancy] + InF₂(Me₂amd) + HF.", "r²SCAN+rVV10": 4.09, "HSE06-D3(BJ)": 3.6, "rev-vdW-DF2": 3.14, "RPBE": 1.98, "ωB97M-V": 3.91}, {"member": "NMe₂", "note": "[surface] + HNMe₂ → [vacancy] + InF₂(NMe₂) + HF.", "r²SCAN+rVV10": 5.24, "HSE06-D3(BJ)": 4.73, "rev-vdW-DF2": 4.15, "RPBE": 2.94, "ωB97M-V": 5.05}, {"member": "OCH₃", "note": "[surface] + CH₃OH → [vacancy] + InF₂(OCH₃) + HF.", "r²SCAN+rVV10": 5.15, "HSE06-D3(BJ)": 4.68, "rev-vdW-DF2": 4.08, "RPBE": 2.8, "ωB97M-V": 4.98}, {"member": "OH", "note": "[surface] + H₂O → [vacancy] + InF₂(OH) + HF.", "r²SCAN+rVV10": 5.1, "HSE06-D3(BJ)": 4.62, "rev-vdW-DF2": 4.05, "RPBE": 2.73, "ωB97M-V": 4.91}, {"member": "OiPr", "note": "[surface] + iPrOH → [vacancy] + InF₂(OiPr) + HF.", "r²SCAN+rVV10": 4.99, "HSE06-D3(BJ)": 4.56, "rev-vdW-DF2": 3.96, "RPBE": 2.77, "ωB97M-V": 4.85}, {"member": "SCH₃", "note": "[surface] + CH₃SH → [vacancy] + InF₂(SCH₃) + HF.", "r²SCAN+rVV10": 4.35, "HSE06-D3(BJ)": 3.81, "rev-vdW-DF2": 3.31, "RPBE": 2.04, "ωB97M-V": 4.17}, {"member": "acac", "note": "[surface] + Hacac → [vacancy] + InF₂(acac) + HF.", "r²SCAN+rVV10": 3.9, "HSE06-D3(BJ)": 3.46, "rev-vdW-DF2": 3.06, "RPBE": 1.87, "ωB97M-V": 3.68}, {"member": "acnac", "note": "[surface] + Hacnac → [vacancy] + InF₂(acnac) + HF.", "r²SCAN+rVV10": 3.89, "HSE06-D3(BJ)": 3.43, "rev-vdW-DF2": 3.03, "RPBE": 1.87, "ωB97M-V": 3.68}, {"member": "dmae", "note": "[surface] + Hdmae → [vacancy] + InF₂(dmae) + HF.", "r²SCAN+rVV10": 3.95, "HSE06-D3(BJ)": 3.55, "rev-vdW-DF2": 3.04, "RPBE": 1.99, "ωB97M-V": 3.79}, {"member": "hfac", "note": "[surface] + Hhfac → [vacancy] + InF₂(hfac) + HF.", "r²SCAN+rVV10": 4.04, "HSE06-D3(BJ)": 3.62, "rev-vdW-DF2": 3.2, "RPBE": 2.01, "ωB97M-V": 3.85}, {"member": "tfac", "note": "[surface] + Htfac → [vacancy] + InF₂(tfac) + HF.", "r²SCAN+rVV10": 4.01, "HSE06-D3(BJ)": 3.57, "rev-vdW-DF2": 3.17, "RPBE": 1.98, "ωB97M-V": 3.79}], "agreement": {"margin": 0.03, "all methods but RPBE": {"on_each_member's_sign": {"agree": 19, "disagree": 0}, "on_each_pair's_order": {"agree": 151, "disagree": 4, "too_close_to_tell": 16}}, "all methods": {"on_each_member's_sign": {"agree": 19, "disagree": 0}, "on_each_pair's_order": {"agree": 141, "disagree": 10, "too_close_to_tell": 20}}, "HSE06-D3(BJ) against r²SCAN+rVV10": {"on_each_member's_sign": {"agree": 19, "disagree": 0}, "on_each_pair's_order": {"agree": 156, "disagree": 1, "too_close_to_tell": 14}, "mean_difference": -0.489, "mean_absolute_difference_as_percent_of_the_mean_size": 11.0, "mean_absolute_difference_in_changes_between_members_as_percent_of_their_mean_size": 12.2}, "rev-vdW-DF2 against r²SCAN+rVV10": {"on_each_member's_sign": {"agree": 19, "disagree": 0}, "on_each_pair's_order": {"agree": 155, "disagree": 4, "too_close_to_tell": 12}, "mean_difference": -0.978, "mean_absolute_difference_as_percent_of_the_mean_size": 21.9, "mean_absolute_difference_in_changes_between_members_as_percent_of_their_mean_size": 17.3}, "ωB97M-V against r²SCAN+rVV10": {"on_each_member's_sign": {"agree": 19, "disagree": 0}, "on_each_pair's_order": {"agree": 161, "disagree": 0, "too_close_to_tell": 10}, "mean_difference": -0.197, "mean_absolute_difference_as_percent_of_the_mean_size": 4.4, "mean_absolute_difference_in_changes_between_members_as_percent_of_their_mean_size": 7.0}, "RPBE against r²SCAN+rVV10": {"on_each_member's_sign": {"agree": 19, "disagree": 0}, "on_each_pair's_order": {"agree": 146, "disagree": 9, "too_close_to_tell": 16}, "mean_difference": -2.22, "mean_absolute_difference_as_percent_of_the_mean_size": 49.7, "mean_absolute_difference_in_changes_between_members_as_percent_of_their_mean_size": 27.2}}}, {"quantity": "the energy of the whole removal from the bulk crystal, in eV", "methods_and_checks": ["A model of a step in thermal atomic layer etching. Materials and reagents are varied systematically, so this pair needn't be a known or workable etch. Each value is the energy of its equation's right side less the left, so a large positive one is a very unfavourable step. What isn't in square brackets is a gas. Each gas is the one written molecule, though some would condense or form dimers, as those of Al and Ga do strongly. Plane-wave PAW DFT, with no zero-point terms. Learned potentials proposed the structures, r²SCAN+rVV10 converged them, and any other method is a single point on those. RPBE has no dispersion term, so can put a state that dispersion binds, as it does a large adsorbed molecule, far too high. This sort missed our check against the temperatures at which chlorosilanes and TiCl₄ begin to etch fluoride powders, which tests only an order. Over 17 cases, the energy of an atom's whole removal from one flat face in r²SCAN+rVV10 put 28 of 38 like pairs (74%) in the measured order, where the mark was 75% and chance gives 50%. Those cases rest on seven slabs, and no other ligand or sort of surface was tested. With two or more ligands on the atom, one search alone can miss a far lower form. "], "members": [{"member": "Br", "note": "[In's share of the crystal] + HBr → InF₂Br + HF.", "r²SCAN+rVV10": 2.78, "HSE06-D3(BJ)": 2.35, "rev-vdW-DF2": 2.08, "RPBE": 1.12, "ωB97M-V": 2.6}, {"member": "CF₃COO", "note": "[In's share of the crystal] + CF₃COOH → InF₂(CF₃COO) + HF.", "r²SCAN+rVV10": 3.12, "HSE06-D3(BJ)": 2.81, "rev-vdW-DF2": 2.47, "RPBE": 1.6, "ωB97M-V": 2.99}, {"member": "CH₃", "note": "[In's share of the crystal] + CH₄ → InF₂(CH₃) + HF.", "r²SCAN+rVV10": 4.09, "HSE06-D3(BJ)": 3.62, "rev-vdW-DF2": 3.27, "RPBE": 2.34, "ωB97M-V": 3.85}, {"member": "Cl", "note": "[In's share of the crystal] + HCl → InF₂Cl + HF.", "r²SCAN+rVV10": 3.02, "HSE06-D3(BJ)": 2.6, "rev-vdW-DF2": 2.31, "RPBE": 1.35, "ωB97M-V": 2.84}, {"member": "C₂H₅", "note": "[In's share of the crystal] + C₂H₆ → InF₂(C₂H₅) + HF.", "r²SCAN+rVV10": 4.12, "HSE06-D3(BJ)": 3.66, "rev-vdW-DF2": 3.28, "RPBE": 2.39, "ωB97M-V": 3.91}, {"member": "H", "note": "[In's share of the crystal] + H₂ → InHF₂ + HF.", "r²SCAN+rVV10": 3.75, "HSE06-D3(BJ)": 3.24, "rev-vdW-DF2": 2.97, "RPBE": 1.98, "ωB97M-V": 3.48}, {"member": "HCOO", "note": "[In's share of the crystal] + HCOOH → InF₂(HCOO) + HF.", "r²SCAN+rVV10": 3.02, "HSE06-D3(BJ)": 2.73, "rev-vdW-DF2": 2.38, "RPBE": 1.52, "ωB97M-V": 2.89}, {"member": "I", "note": "[In's share of the crystal] + HI → InF₂I + HF.", "r²SCAN+rVV10": 2.61, "HSE06-D3(BJ)": 2.17, "rev-vdW-DF2": 1.92, "RPBE": 0.95, "ωB97M-V": 2.45}, {"member": "Me₂amd", "note": "[In's share of the crystal] + H(Me₂amd) → InF₂(Me₂amd) + HF.", "r²SCAN+rVV10": 2.9, "HSE06-D3(BJ)": 2.52, "rev-vdW-DF2": 2.23, "RPBE": 1.43, "ωB97M-V": 2.74}, {"member": "NMe₂", "note": "[In's share of the crystal] + HNMe₂ → InF₂(NMe₂) + HF.", "r²SCAN+rVV10": 4.05, "HSE06-D3(BJ)": 3.65, "rev-vdW-DF2": 3.24, "RPBE": 2.39, "ωB97M-V": 3.88}, {"member": "OCH₃", "note": "[In's share of the crystal] + CH₃OH → InF₂(OCH₃) + HF.", "r²SCAN+rVV10": 3.96, "HSE06-D3(BJ)": 3.6, "rev-vdW-DF2": 3.17, "RPBE": 2.26, "ωB97M-V": 3.81}, {"member": "OH", "note": "[In's share of the crystal] + H₂O → InF₂(OH) + HF.", "r²SCAN+rVV10": 3.91, "HSE06-D3(BJ)": 3.54, "rev-vdW-DF2": 3.14, "RPBE": 2.18, "ωB97M-V": 3.74}, {"member": "OiPr", "note": "[In's share of the crystal] + iPrOH → InF₂(OiPr) + HF.", "r²SCAN+rVV10": 3.8, "HSE06-D3(BJ)": 3.48, "rev-vdW-DF2": 3.05, "RPBE": 2.22, "ωB97M-V": 3.68}, {"member": "SCH₃", "note": "[In's share of the crystal] + CH₃SH → InF₂(SCH₃) + HF.", "r²SCAN+rVV10": 3.16, "HSE06-D3(BJ)": 2.73, "rev-vdW-DF2": 2.4, "RPBE": 1.49, "ωB97M-V": 3.01}, {"member": "acac", "note": "[In's share of the crystal] + Hacac → InF₂(acac) + HF.", "r²SCAN+rVV10": 2.72, "HSE06-D3(BJ)": 2.38, "rev-vdW-DF2": 2.15, "RPBE": 1.32, "ωB97M-V": 2.51}, {"member": "acnac", "note": "[In's share of the crystal] + Hacnac → InF₂(acnac) + HF.", "r²SCAN+rVV10": 2.7, "HSE06-D3(BJ)": 2.35, "rev-vdW-DF2": 2.12, "RPBE": 1.32, "ωB97M-V": 2.51}, {"member": "dmae", "note": "[In's share of the crystal] + Hdmae → InF₂(dmae) + HF.", "r²SCAN+rVV10": 2.76, "HSE06-D3(BJ)": 2.47, "rev-vdW-DF2": 2.13, "RPBE": 1.45, "ωB97M-V": 2.62}, {"member": "hfac", "note": "[In's share of the crystal] + Hhfac → InF₂(hfac) + HF.", "r²SCAN+rVV10": 2.85, "HSE06-D3(BJ)": 2.53, "rev-vdW-DF2": 2.29, "RPBE": 1.46, "ωB97M-V": 2.68}, {"member": "tfac", "note": "[In's share of the crystal] + Htfac → InF₂(tfac) + HF.", "r²SCAN+rVV10": 2.83, "HSE06-D3(BJ)": 2.49, "rev-vdW-DF2": 2.26, "RPBE": 1.43, "ωB97M-V": 2.62}], "agreement": {"margin": 0.03, "all methods but RPBE": {"on_each_member's_sign": {"agree": 19, "disagree": 0}, "on_each_pair's_order": {"agree": 151, "disagree": 4, "too_close_to_tell": 16}}, "all methods": {"on_each_member's_sign": {"agree": 19, "disagree": 0}, "on_each_pair's_order": {"agree": 142, "disagree": 10, "too_close_to_tell": 19}}, "HSE06-D3(BJ) against r²SCAN+rVV10": {"on_each_member's_sign": {"agree": 19, "disagree": 0}, "on_each_pair's_order": {"agree": 156, "disagree": 1, "too_close_to_tell": 14}, "mean_difference": -0.381, "mean_absolute_difference_as_percent_of_the_mean_size": 11.6, "mean_absolute_difference_in_changes_between_members_as_percent_of_their_mean_size": 11.9}, "rev-vdW-DF2 against r²SCAN+rVV10": {"on_each_member's_sign": {"agree": 19, "disagree": 0}, "on_each_pair's_order": {"agree": 155, "disagree": 4, "too_close_to_tell": 12}, "mean_difference": -0.699, "mean_absolute_difference_as_percent_of_the_mean_size": 21.4, "mean_absolute_difference_in_changes_between_members_as_percent_of_their_mean_size": 17.1}, "ωB97M-V against r²SCAN+rVV10": {"on_each_member's_sign": {"agree": 19, "disagree": 0}, "on_each_pair's_order": {"agree": 161, "disagree": 0, "too_close_to_tell": 10}, "mean_difference": -0.176, "mean_absolute_difference_as_percent_of_the_mean_size": 5.4, "mean_absolute_difference_in_changes_between_members_as_percent_of_their_mean_size": 7.0}, "RPBE against r²SCAN+rVV10": {"on_each_member's_sign": {"agree": 19, "disagree": 0}, "on_each_pair's_order": {"agree": 147, "disagree": 9, "too_close_to_tell": 15}, "mean_difference": -1.58, "mean_absolute_difference_as_percent_of_the_mean_size": 48.2, "mean_absolute_difference_in_changes_between_members_as_percent_of_their_mean_size": 27.1}}}]}